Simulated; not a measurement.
{"formula": "Ba3La2YTe6", "space_group": "C2/m", "property": "Bader charges", "method": {"name": "r²SCAN+rVV10, with Bader's analysis of the density", "program": "our DFT code", "known_error": "In our tests on over 100 crystals, our DFT code's and VASP's mean charges of an element differed by 0.01 e in the median, and by about 0.3 e at most, in perchlorates, where our DFT code's match a calculation with all the electrons."}, "notes": ["A Bader charge is not an oxidation state: in a salt it's usually smaller, and in an alloy it also counts how the atoms share the space.", "Our own script averages the atoms' charges, and gives any maximum of the density on a bond between two like atoms of a non-metal or metalloid to those atoms.", "Electrons between the atoms, as in an electride, count as an atom's unless the density has a maximum there.", "The values leave out spin–orbit coupling."], "structure": {"cell": {"a": 8.052, "b": 13.949, "c": 8.29, "beta": 108.9}, "sites": [["Ba", "2a", 0, 0, 0], ["Ba", "4g", 0, 0.3294, 0], ["La", "4h", 0, 0.1655, 0.5], ["Y", "2d", 0, 0.5, 0.5], ["Te", "4i", 0.2537, 0, 0.7283], ["Te", "8j", 0.2359, 0.3383, 0.7243]], "relaxed_in": "r²SCAN+rVV10", "starting_structure": "a calculated one from the Alexandria database"}, "values": {"mean_charges_e": {"Ba": 1.28, "La": 1.58, "Y": 1.77, "Te": -1.46}, "mean_basin_volumes_Å3": {"Ba": 29.3, "La": 25.1, "Y": 17.9, "Te": 47.4}}, "ground_state": {"method": "r²SCAN+rVV10", "program": "our DFT code", "energy_above_hull_meV_per_atom": 31, "magnetic_order": "none"}, "run_times": {"this_property": ["Our DFT code, r²SCAN+rVV10 single point with Bader charges (12 atoms, 6×6×6 k-mesh): 25 s on 16 vCPUs (AMD EPYC)."]}}